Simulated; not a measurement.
{"formula": "Co6AgP4", "space_group": "P-6m2", "property": "relaxed structure and formation energy", "method": {"name": "r²SCAN", "program": "dft", "known_error": "On magnetic metals in our tests, it missed measured formation enthalpies by 0.08 eV per atom and volumes by 2% on average. Its competing phases and elements may have used any of our builds. Put on one zero, their energies agreed within 0.13 meV per atom in nine of ten, but about one magnetic run in fifty ended in another state."}, "notes": ["A learned potential took the relaxation's first steps, and DFT finished it. No distortion of lower symmetry was looked for, except any that an order of spins or orbitals brings, so the crystal may be unstable against one.", "The hull is built from a list of measured and predicted phases of these elements, in the same method. Most of those were relaxed by a learned potential and then loosely by DFT, which in a few left the potential's cell as it was.", "In our tests the cohesive energies of 22 transition metals missed by 0.4 eV per atom on average, and a compound carries its elements' errors in proportion.", "The states at the Fermi level are averaged over about 0.1 eV.", "A label such as Co1 counts that element's sites, in the structure's order.", "Our list of phases has no other structure of this formula, so none was compared.", "r²SCAN puts the magnetic metals Cr, Fe and Co too low in energy beside many of their compounds, so one that has been made can seem unstable, most of all where that element is among its competing phases. In our tests, the formation energies of CoSb, Co₂P, Zr₂Co, HfCo₂, FeGe, FeSi and Cr₃Si lay about 0.1 to 0.2 eV per atom above measured ones, but those of Pt's alloys with Cr or Fe (CrPt₃, FePt, FePt₃ and Fe₃Pt) lay about as far below.", "r²SCAN can give a metal moments that are too large, or that the real one lacks, and can choose the wrong order."], "values": {"formation_energy_eV_per_atom": -0.376, "energy_above_hull_meV_per_atom": 56, "cohesive_energy_eV_per_atom": 4.45, "band_gap_eV": 0.0, "states_at_fermi_level_per_eV_per_atom": 0.21, "unenhanced_sommerfeld_coefficient_mJ_per_K2_per_mol_of_atoms": 0.5, "density_g_per_cm3": 7.88, "volume_Å3_per_atom": 11.21, "magnetic_order": "antiferromagnetic", "kind_of_order_is_decided_in_this_method": true, "net_moment_μB_per_formula_unit": 0.0, "dimensions_of_bonding": 3, "is_polar": false, "nearest_neighbours_Å": {"Co–P": 2.19, "Ag–P": 2.69}, "neighbours": {"Co1": "5 P (4 at 2.29 and 1 at 2.30 Å) and 6 Co (2 at 2.56 and 4 at 2.62 Å)", "Co2": "4 P (2 at 2.19 and 2 at 2.26 Å), 6 Co (4 at 2.62 and 2 at 2.66 Å) and 2 Ag at 2.79 Å [CoP₄ tetrahedron, angles 94 to 114°]", "Ag": "6 P at 2.69 Å and 6 Co at 2.79 Å [AgP₆ trigonal prism]", "P1": "9 Co (6 at 2.26 and 3 at 2.30 Å)", "P2": "6 Co (2 at 2.19 and 4 at 2.29 Å) and 2 Ag at 2.69 Å"}, "shortest_distances_of_other_pairs_Å": {"Ag–Ag": 3.32}, "lowest_mixture_of_other_formulas": [{"formula": "Co2P", "space_group": "Fm-3m", "share_of_atoms": 0.545, "formation_energy_eV_per_atom": -0.455, "structure_is_by_analogy": true}, {"formula": "CoP", "space_group": "Pnma", "share_of_atoms": 0.364, "formation_energy_eV_per_atom": -0.505, "structure_is_from": "the Materials Project"}, {"formula": "Ag", "share_of_atoms": 0.091}], "energy_above_that_mixture_meV_per_atom": 56}, "structure": {"cell": {"a": 6.553, "c": 3.316}, "sites": [["Co", "3j", 0.5362, 0.4638, 0], ["Co", "3k", 0.1981, 0.8019, 0.5], ["Ag", "1a", 0, 0, 0], ["P", "1c", "1/3", "2/3", 0], ["P", "3k", 0.8131, 0.1869, 0.5]], "relaxed_in": "r²SCAN", "before_relaxation": {"source": "a calculated one from the Open Quantum Materials Database", "space_group": "P-6m2", "cell": {"a": 6.585, "c": 3.324}, "sites": [["Co", "3j", 0.5357, 0.4643, 0], ["Co", "3k", 0.1977, 0.8023, 0.5], ["Ag", "1a", 0, 0, 0], ["P", "1c", "1/3", "2/3", 0], ["P", "3k", 0.8114, 0.1886, 0.5]]}}, "notes_on_the_results": {"notes": ["Through its 5 P, Co1 shares edges with 8 Co and 2 Ag, and corners with 12 Co (Co–P–Co 120 to 133°) and 4 Ag. Through its 4 P, Co2 shares edges with 6 Co and 2 Ag, and corners with 14 Co (Co–P–Co 94 to 140°). Through its 6 P, Ag shares faces with 2 Ag, edges with 12 Co, and corners with 12 Co.", "The formation energy is relative to ferromagnetic fcc Co (lower in r²SCAN than its usual form), fcc Ag and black P (measured enthalpies usually start from red P or else from white P, which lies higher).", "The Co₂P in the mixture lies 50 meV per atom below a measured form, which is in space group Pnma (COD 9009202).", "It has no gap, as the valence and conduction bands overlap, by at least 0.24 eV."]}, "run_times": {"relaxation_and_ground_state": ["The learned potential PET-OMat, first guess at the structure, which DFT may not use (11 atoms): 11 s on 4 vCPUs (AMD EPYC).", "r²SCAN single point, 3 runs (11 atoms): from 10 s (432 k-points, light settings) to 20 s (432 k-points, spin-polarised, light settings) on 4 vCPUs (AMD EPYC), summing to 45 s.", "r²SCAN single point, 9 runs (spin-polarised): from 12 s (11 atoms, 960 k-points) to 70 s (22 atoms, 512 k-points) on 16 vCPUs (AMD EPYC), summing to 4.3 min.", "r²SCAN relaxation, 4 runs (spin-polarised): from 15 s (11 atoms, 396 k-points, 5 steps) to 1.7 min (22 atoms, 512 k-points, 5 steps) on 16 vCPUs (AMD EPYC), summing to 2.8 min.", "r²SCAN single point with band energies, 3 runs (22 atoms, 512 k-points, spin-polarised): from 61 s (bands at 32 k-points) to 1.8 min (bands at 153 k-points) on 16 vCPUs (AMD EPYC), summing to 3.9 min.", "Together these used 3.0 vCPU-hours."]}}